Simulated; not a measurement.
{"formula": "CaBi2O4", "space_group": "C2/c", "property": "Bader charges", "method": {"name": "r²SCAN, with Bader's analysis of the density", "program": "our DFT code", "known_error": "In our tests on over 100 crystals, our DFT code's and VASP's mean charges of an element differed by 0.01 e in the median, and by about 0.3 e at most, in perchlorates, where our DFT code's match a calculation with all the electrons."}, "notes": ["Sites are numbered by element in the order of the structure's list, and are given only where an element's atoms differ by 0.05 e or more.", "A Bader charge is not an oxidation state: in a salt it's usually smaller, and in an alloy it also counts how the atoms share the space.", "Our own script averages the atoms' charges, and gives any maximum of the density on a bond between two like atoms of a non-metal or metalloid to those atoms.", "The values leave out spin–orbit coupling.", "The remaining notes are on the crystal's structure and ground state.", "With spin–orbit coupling a gap in r²SCAN is usually too narrow, so it needn't be nearer the real one than the gap without."], "caution": "The crystal's structure or ground state is in some doubt; see the notes after the results.", "structure": {"cell": {"a": 16.814, "b": 11.64, "c": 12.342, "beta": 125.02}, "sites": [["Ca", "8f", 0.0469, 0.1007, 0.4188], ["Ca", "8f", 0.2066, 0.2129, 0.3365], ["Bi", "8f", 0.0624, 0.4065, 0.4395], ["Bi", "8f", 0.0844, 0.26, 0.9888], ["Bi", "8f", 0.1472, 0.0976, 0.7683], ["Bi", "8f", 0.1911, 0.4618, 0.7844], ["O", "8f", 0.004, 0.1069, 0.9242], ["O", "8f", 0.0597, 0.3657, 0.6054], ["O", "8f", 0.0644, 0.2834, 0.1392], ["O", "8f", 0.1019, 0.062, 0.2844], ["O", "8f", 0.1452, 0.2722, 0.4532], ["O", "8f", 0.1873, 0.0826, 0.6356], ["O", "8f", 0.2002, 0.4899, 0.6216], ["O", "8f", 0.2239, 0.1844, 0.1595]], "relaxed_in": "r²SCAN", "starting_structure": "a calculated one from the Materials Project"}, "values": {"mean_charges_e": {"Ca": 1.62, "Bi": 1.77, "O": -1.29}, "charges_of_unlike_sites_e": {"O1": -1.29, "O2": -1.26, "O3": -1.28, "O4": -1.34, "O5": -1.33, "O6": -1.27, "O7": -1.27, "O8": -1.29}, "mean_basin_volumes_Å3": {"Ca": 12.1, "Bi": 24.1, "O": 15.8}}, "ground_state": {"method": "r²SCAN", "program": "our DFT code", "energy_above_hull_meV_per_atom": 0, "magnetic_order": "none"}, "notes_on_the_results": {"notes": ["The remaining notes are on the crystal's structure and ground state.", "Learned potentials relaxed some other structures of this formula and put them higher, and DFT didn't calculate them, so one may still be lower.", "The ground state's band edges weren't searched for again with spin–orbit coupling, so its gap with that may be too wide.", "Without spin–orbit coupling, a wide gap in r²SCAN of an oxide of Bi is typically within about 10% of the measured edge of absorption."]}, "run_times": {"this_property": ["Our DFT code, r²SCAN single point with Bader charges (56 atoms, 45 k-points): 38 s on 16 vCPUs (AMD EPYC)."]}}